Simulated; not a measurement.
{"formula": "La4Y3Mg", "space_group": "P4/mmm", "property": "Bader charges", "method": {"name": "r²SCAN, with Bader's analysis of the density", "program": "our DFT code", "known_error": "In our tests on over 100 crystals, our DFT code's and VASP's mean charges of an element differed by 0.01 e in the median, and by about 0.3 e at most, in perchlorates, where our DFT code's match a calculation with all the electrons."}, "notes": ["Sites are numbered by element in the order of the structure's list, and are given only where an element's atoms differ by 0.05 e or more.", "A Bader charge is not an oxidation state: in a salt it's usually smaller, and in an alloy it also counts how the atoms share the space.", "Our own script averages the atoms' charges, and gives any maximum of the density on a bond between two like atoms of a non-metal or metalloid to those atoms.", "Electrons between the atoms, as in an electride, count as an atom's unless the density has a maximum there.", "The remaining notes are on the crystal's structure and ground state.", "r²SCAN can give a metal moments that are too large, or that the real one lacks, and can choose the wrong order."], "values": {"mean_charges_e": {"La": 0.18, "Y": -0.03, "Mg": -0.59}, "charges_of_unlike_sites_e": {"La1": 0.05, "La2": 0.32}, "mean_basin_volumes_Å3": {"La": 36.3, "Y": 35.0, "Mg": 29.7}, "electrons_outside_the_atoms_per_formula_unit": 0.06}, "structure": {"cell": {"a": 3.82, "c": 19.217}, "sites": [["La", "2g", 0, 0, 0.1332], ["La", "2g", 0, 0, 0.3887], ["Y", "1c", 0.5, 0.5, 0], ["Y", "2h", 0.5, 0.5, 0.2591], ["Mg", "1d", 0.5, 0.5, 0.5]], "relaxed_in": "r²SCAN", "starting_structure": "a calculated one from the Alexandria database"}, "ground_state": {"method": "r²SCAN", "program": "our DFT code", "energy_above_hull_meV_per_atom": 35, "magnetic_order": "ferromagnetic"}, "notes_on_the_results": {"notes": ["The density has maxima away from the nuclei, whose 0.06 electrons per formula unit belong to no atom."]}, "run_times": {"this_property": ["Our DFT code, r²SCAN single point with Bader charges (8 atoms, 324 k-points, spin-polarised): 1.8 min on 4 vCPUs (AMD EPYC)."]}}